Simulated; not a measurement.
{"formula": "BaCa2In6O12", "space_group": "P-6", "property": "second-order optical susceptibility", "method": {"name": "r²SCAN perturbation theory to third order, for the electrons at low frequency with the ions held", "program": "The DFT code, with our own scripts for the figures over directions", "known_error": "In our tests on 17 crystals with gaps over 1.5 eV in r²SCAN, a main entry was typically 15% from the one measured with infrared light and at worst 3 times it, in NaNO₂, and small entries were far rougher."}, "notes": ["The response has local fields but no excitons, and keeps r²SCAN's own gap, which is about 2.8 eV on its k-mesh, though a mesh can miss the band edges.", "d is half of χ⁽²⁾, in Voigt's notation with x along a and z along c. Symmetry, and Kleinman's at low frequency, gives the entries that aren't listed, and all change sign in the inverted crystal.", "A powder's d is Kurtz and Perry's root mean square over orientations, which ignores phase matching. The largest d is a size, without its sign.", "Miller's ratio is the powder's d over the cube of the mean linear susceptibility.", "The remaining notes are on the crystal's structure and ground state.", "The gap in r²SCAN is typically 20 to 30% too narrow, by our tests."], "structure": {"cell": {"a": 9.907, "c": 3.249}, "sites": [["Ba", "1a", 0, 0, 0], ["Ca", "1c", "1/3", "2/3", 0], ["Ca", "1f", "2/3", "1/3", 0.5], ["In", "3j", 0.005, 0.353, 0], ["In", "3k", 0.3525, 0.3483, 0.5], ["O", "3j", 0.1126, 0.8019, 0], ["O", "3j", 0.5316, 0.3975, 0], ["O", "3k", 0.1304, 0.5285, 0.5], ["O", "3k", 0.2859, 0.1017, 0.5]], "relaxed_in": "r²SCAN", "starting_structure": "a calculated one from the Alexandria database"}, "values": {"powder_d_pm_per_V": 0.5, "largest_d_with_pump_and_harmonic_polarised_alike_pm_per_V": 0.72, "light_polarised_for_that_d": "at θ = 90° from z and φ = 26° from x", "d_pm_per_V": {"d22": -0.71, "d11": 0.16}, "refractive_indices_for_light_polarised": {"across c": 2.048, "along c": 2.075}, "miller_ratio_pm_per_V": 0.015}, "ground_state": {"method": "r²SCAN", "program": "dft", "energy_above_hull_meV_per_atom": 0, "magnetic_order": "none"}, "run_times": {"this_property": ["r²SCAN DFPT Raman tensors and χ⁽²⁾ with their ground state (21 atoms, 63 k-points, 81-point k-mesh for the density and further k-points of its own for the field's response): 4.7 min on 16 vCPUs (Intel Xeon)."]}}